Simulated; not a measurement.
{"formula": "La", "space_group": "P6_3/mmc", "property": "Bader charges", "method": {"name": "r²SCAN, with Bader's analysis of the density", "program": "our DFT code", "known_error": "In our tests on over 100 crystals, our DFT code's and VASP's mean charges of an element differed by 0.01 e in the median, and by about 0.3 e at most, in perchlorates, where our DFT code's match a calculation with all the electrons."}, "notes": ["A Bader charge is not an oxidation state: in a salt it's usually smaller, and in an alloy it also counts how the atoms share the space.", "Our own script averages the atoms' charges, and gives any maximum of the density on a bond between two like atoms of a non-metal or metalloid to those atoms.", "Electrons between the atoms, as in an electride, count as an atom's unless the density has a maximum there.", "The remaining notes are on the crystal's structure and ground state.", "A crystal with this formula and space group has been made, but this one began from another, predicted structure, and needn't have the same arrangement of atoms."], "structure": {"cell": {"a": 3.819, "c": 6.009}, "sites": [["La", "2c", "1/3", "2/3", 0.25]], "relaxed_in": "r²SCAN", "starting_structure": "a calculated one from the Open Quantum Materials Database"}, "values": {"mean_charges_e": {"La": 0.0}, "mean_basin_volumes_Å3": {"La": 38.0}}, "ground_state": {"method": "r²SCAN", "program": "our DFT code", "energy_above_hull_meV_per_atom": 28, "magnetic_order": "none"}, "notes_on_the_results": {"notes": ["The remaining notes are on the crystal's structure and ground state.", "Another structure of this formula, a measured one (COD 9008525) in space group P6_3/mmc too but with its atoms arranged differently, lies 28 meV per atom below the crystal."]}, "run_times": {"this_property": ["Our DFT code, r²SCAN single point with Bader charges (2 atoms, 3,179 k-points): 9 s on 4 vCPUs (AMD EPYC)."]}}